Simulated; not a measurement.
{"formula": "ZnSnAs2", "space_group": "I-42d", "property": "the band gap in the modified Becke–Johnson potential, a semilocal stand-in for a hybrid", "method": {"name": "the mBJ potential, starting from the crystal as relaxed in r²SCAN+rVV10", "program": "VASP 6.6.1", "run_in": "mBJ", "in_general": "Tran and Blaha's potential (2009) is made for gaps. It is self-consistent on the ground state's structure and magnetic order, without spin–orbit coupling. In our tests against measured gaps, it erred by 0.2 eV without bias for 29 common s–p semiconductors, where r²SCAN was 0.55 too low. mBJ averaged 0.7 too low for wide-gap insulators, 0.4 for empty d shells and 1.3 for copper(I). Open d shells can be far off. VASP gives the potential and its levels, and our own scripts find the band edges.", "caveats": ["The authors of mBJ fitted its two parameters to the measured band gaps of 23 solids, and this crystal may have been among them."]}, "structure": {"cell": {"a": 5.84, "c": 11.715}, "sites": [["Zn", "4a", 0, 0, 0], ["Sn", "4b", 0, 0, 0.5], ["As", "8d", 0.2262, 0.25, 0.125]], "relaxed_in": "r²SCAN+rVV10", "starting_structure": "a measured one from the Crystallography Open Database"}, "values": {"band_gap_in_mBJ_in_eV": 0.78, "excess_of_the_least_direct_gap_over_the_band_gap_in_mBJ_in_eV": 0}, "notes_on_the_results": {"notes": ["Band gap in mBJ, by VASP, on the structure that r²SCAN+rVV10 gave: 0.78 eV, direct, at Γ.", "The potential's strength c, which follows from the cell's mean of |∇ρ|/ρ, is 1.23. Becke and Johnson's own potential has c = 1.", "Band gap in r²SCAN+rVV10 itself, by our DFT code in the ground state: 0.37 eV, direct, at Γ."]}, "run_times": {"this_calculation": ["VASP, mBJ ground state and band-edge search (8 atoms, 5×5×5 k-mesh): 90 s on 16 vCPUs (AMD EPYC)."]}}